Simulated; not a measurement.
{"formula": "NiGeO3", "space_group": "Pmma", "property": "orbital make-up of the electronic states", "method": {"name": "r²SCAN+U (U = 2.4 eV on Ni), with Löwdin's projections of the states", "program": "our DFT code", "known_error": "In our tests on eleven compounds of Cr to Ni, VASP's U, which acts on other orbitals than our DFT code's, gave the d states 1 to 9 points more of the valence edge, in one made the lowest empty state another band's, and moved the d states' centre up by up to 0.4 eV and the anion's p down by up to 0.6 in the five where those were compared, while another choice of orbitals often changes a share by 10 to 60% of itself."}, "notes": ["Our DFT code projects the states on free atoms' orbitals, made orthogonal by Löwdin's method, and our own script averages over energy, so counts and shares are approximate.", "A shell's centre is the mean energy of the middle 80% of its filled states, over all its element's atoms, and its marks are the means around their 10% and 90% points. Its count includes its share of the bonds, so a formally empty shell has one too.", "What a shell has below the lowest energy that is counted, as in the 2s bands of N, O and F, is left out, so its count can be short.", "Energies are from the valence-band top, and states are counted down to −12 eV, or −17 for Ge 4s. A shell may have gaps between its marks, so its centre is a mean and needn't be a level. Weight in a distant band can pull a mark far out, and the centre too.", "The U lowers the filled states of the shell that it acts on and raises the empty ones, so these figures depend on its size.", "The shares of the highest filled and the lowest empty state are means over any states that are degenerate with them. Those within 0.3 eV can differ, since a flatter band nearby can outweigh that state.", "The remaining notes are on the crystal's structure and ground state.", "In our tests on oxides of divalent Mn or Ni, the gap in r²SCAN with a U was mostly too narrow, by up to 1.8 eV.", "r²SCAN+U can choose the wrong magnetic order, or give one to a crystal that really has none."], "caution": "Some of these results are doubtful; see the notes after them.", "values": {"filled_shells": {"Ni 3d": {"electrons_per_atom": 8.2, "centre_eV": -3.04, "lower_mark_eV": -5.5, "upper_mark_eV": -1.1}, "Ge 4s": {"electrons_per_atom": 0.6, "centre_eV": -8.49, "lower_mark_eV": -9.5, "upper_mark_eV": -5.6}, "Ge 4p": {"electrons_per_atom": 1.0, "centre_eV": -5.49, "lower_mark_eV": -7.2, "upper_mark_eV": -2.7}, "O 2p": {"electrons_per_atom": 5.1, "centre_eV": -3.78, "lower_mark_eV": -7.0, "upper_mark_eV": -1.0}}, "shares_within_0.3_eV_of_the_valence_band_top_percent": {"O 2p": 69, "Ni 3d": 27, "Ge 4p": 1, "the rest": 2}, "shares_within_0.3_eV_of_the_conduction_band_bottom_percent": {"Ge 4s": 30, "O 2p": 11, "Ni 3d": 6, "Ge 4p": 3, "the rest": 49}, "shares_of_the_highest_filled_state_percent": {"O 2p": 74, "Ni 3d": 24, "Ge 4p": 1, "the rest": 1}, "shares_of_the_lowest_empty_state_percent": {"Ge 4s": 31, "O 2p": 8, "Ni 3d": 5, "Ge 4p": 3, "the rest": 54}}, "structure": {"cell": {"a": 7.803, "b": 3.007, "c": 4.713}, "sites": [["Ni", "2a", 0, 0, 0], ["Ge", "2f", 0.25, 0.5, 0.4693], ["O", "2e", 0.25, 0, 0.6889], ["O", "4j", 0.0751, 0.5, 0.2424]], "relaxed_in": "r²SCAN+U (U = 2.4 eV on Ni)", "starting_structure": "a calculated one from the Open Quantum Materials Database"}, "ground_state": {"method": "r²SCAN+U", "program": "our DFT code", "energy_above_hull_meV_per_atom": 118, "magnetic_order": "antiferromagnetic"}, "notes_on_the_results": {"notes": ["The rest of the states lies in shells that aren't named, such as most elements' outer s, or in no orbital, as between the atoms. At the conduction-band bottom it is so large that the named shells are a poor description. Most metals' empty p shells aren't projected on, so their neighbours' counts and shares take in part of that weight.", "The remaining notes are on the crystal's structure and ground state.", "Another structure of this formula, one built by analogy with a form of MnGeO₃, in space group R-3, lies 92 meV per atom below the crystal."]}, "run_times": {"this_property": ["Our DFT code, r²SCAN+U single point with density of states (20 atoms, 100 k-points, 847-point k-mesh for the density of states, spin-polarised): 67 s on 16 vCPUs (AMD EPYC)."]}}